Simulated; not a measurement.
{"material": "amorphous SiO₂/largely crystalline HfO₂ with an oxide layer of 75% Gd and 25% Ba", "family": "dipole layers between amorphous silica and largely crystalline hafnia", "design": {"dopant": "Ba", "codopant": "Gd", "share": 75}, "added_cations_1e14_per_cm2": {"Ba": 1.81, "Gd": 5.44}, "method": "Learned potentials made this structure. NEP89 quenched the two films, and PET-MAD relaxed them, and then, with every mass set to 25 u, melted the middle of the stack at 5000 K, held it at 3200 K for 4.5 ps, cooled it to 1400 K in 9 ps and then to 100 K, and relaxed it. r²SCAN in VASP at 420 eV (PAW, Γ point, dipole correction) then relaxed it for up to 12 steps, towards 0.12 eV/Å. Atoms tagged 0 stayed where the potentials put them, and those tagged 2 moved as one body. A threshold shift is the vacuum step of a blank, which is the same stack with a layer of HfO₂, less this stack's. The learned potential is poor for open 4f shells, so it melted Y in place of Gd, and only the DFT relaxation tells the two apart. There Gd is trivalent, with its 4f electrons held in the core, so their levels are left out of the gap. Our DFT code has no PAW file of Eu, Gd or Yb with 4f in the core, so VASP calculated these cells. The undoped ones are our DFT code's.", "check_against_measurements": "This method missed its check: for six elements, differences between mean shifts were 0.32 V off, where 0.25 was allowed and predicting no change gives 0.44. That supports a large change's direction, and not its size. The other quantities are unchecked. No measured shift was compared for Ba. Measured with Gd alone, in other stacks: about −0.35 V from a cap of unknown dose, though +0.11 V without the gate's silicon overlayer (Caraveo-Frescas et al., Applied Physics Letters, 2012).", "limits": "There is no silicon channel, gate metal or fixed charge, and the layer was put at the interface by hand. The potentials have no explicit long-range electrostatics. PET-MAD's energies favour large dipoles more than r²SCAN's do, so it probably exaggerates differences between layers. The slab's free faces can set its gap. The melt's height is fixed by an assumed volume for each oxide, which the added thickness mostly repeats.", "note": "This is one small glass. Its step scatters from glass to glass by 0.6 to 1.2 V, depending on the layer, so only the mean of many is a prediction. A state's shares are of its weight inside VASP's PAW spheres, and another division would give other shares.", "zero_of_the_shifts": "The blank only adds HfO₂ to HfO₂, which should shift nothing, yet its vacuum step lies 0.26 ± 0.05 V from that of the stack with no layer, for an unknown cause. So the zero of these shifts is unsure by about that much, and those from the blank were mostly more negative than the measured ones.", "threshold_shift_of_all_cells_V": {"mean": -0.857, "standard_error": 0.074, "cells": 128, "mean_from_the_stack_with_no_layer": -0.592}, "r2SCAN": {"vacuum_step_hafnia_less_silica_eV": -0.882, "slab_gap_eV": 4.108, "highest_filled_state_shares": {"Si": 0.0, "O": 0.9, "Hf": 0.07, "Gd": 0.03, "Ba": 0.0}, "lowest_empty_state_shares": {"Si": 0.0, "O": 0.12, "Hf": 0.86, "Gd": 0.01, "Ba": 0.0}, "threshold_shift_V": -0.734, "largest_force_left_eV_per_angstrom": 0.085, "dopants": {"Ba": {"effective_coordination_number": 6.17, "oxygen_bond_angstrom": 2.744, "share_of_its_oxygens_on_Si": 0.27, "share_of_its_oxygens_on_Hf": 0.73}, "Gd": {"effective_coordination_number": 5.4, "oxygen_bond_angstrom": 2.293, "share_of_its_oxygens_on_Si": 0.31, "share_of_its_oxygens_on_Hf": 0.69}}, "Si_O_Si_bridges": 44, "oxygens_on_one_Si": 8, "O_O_bonds": 0}, "structure_from_the_learned_potentials": {"cell_angstrom": [10.5, 10.5, 29.0], "elements": "Si O Si O O O O O O Si O O O O Si Si O Si O Si O O O O Si O Si Si O O Si O O Si Si Si O O O Si O Si O O O Si Si Si Si O O O O O O O O O O O Si Si O O Si O O Si O O O O Hf O O O O O O O O O O O Hf Hf Hf O Hf O O O O O Hf Hf O O Hf O Hf O O O Hf O O O O Hf Hf O O Hf O O O O Hf Hf O O Hf Hf O O Hf O O Hf O O O Hf Hf O O O Hf O Hf O Hf O Gd O Gd O O O O Ba O O O Gd Gd Gd Gd Ba O O O", "tags": "1110101011001010111000011000011000001001101011011110011011100010000111001111212221121112122211122121222212112221222121112112111221111221122122221111111111111111111", "positions_angstrom": [[4.822, 9.679, 11.176], [10.345, 6.188, 11.36], [2.542, 8.386, 12.747], [9.895, 1.526, 6.005], [7.432, 2.095, 10.846], [2.95, 8.216, 5.283], [4.093, 8.742, 12.3], [3.954, 6.67, 8.708], [9.606, 3.648, 11.165], [10.494, 4.726, 12.021], [7.539, 0.433, 5.237], [5.524, 9.154, 5.208], [2.527, 7.196, 13.831], [8.316, 4.594, 7.649], [7.555, 0.494, 11.24], [4.426, 3.384, 8.531], [3.456, 2.598, 12.46], [7.025, 5.172, 8.563], [2.02, 2.298, 10.306], [0.412, 2.685, 6.548], [1.203, 8.597, 7.194], [1.874, 0.763, 8.173], [1.94, 2.366, 6.132], [6.457, 6.768, 8.426], [8.339, 4.389, 14.049], [10.326, 4.081, 5.983], [7.068, 9.426, 5.678], [8.041, 10.284, 8.278], [0.317, 2.795, 8.177], [5.194, 8.722, 9.903], [2.156, 3.256, 13.229], [9.375, 7.399, 7.229], [2.1, 6.208, 6.778], [9.219, 7.242, 5.611], [4.06, 9.236, 5.938], [2.875, 1.327, 6.983], [9.861, 4.708, 13.51], [3.12, 4.274, 8.203], [8.546, 5.795, 5.286], [7.961, 3.59, 11.136], [6.139, 10.386, 11.796], [1.636, 7.568, 6.005], [7.644, 5.728, 14.6], [5.764, 4.244, 8.178], [7.407, 4.749, 10.116], [3.493, 2.028, 10.918], [8.265, 1.59, 6.114], [5.08, 7.808, 8.554], [0.829, 7.058, 10.421], [4.545, 2.943, 10.095], [7.712, 10.18, 9.827], [0.289, 7.352, 5.078], [3.415, 0.221, 5.939], [4.256, 9.137, 16.07], [1.806, 7.948, 11.35], [9.588, 9.929, 7.942], [7.486, 3.974, 12.679], [3.811, 0.436, 10.839], [8.708, 0.268, 12.315], [7.849, 1.303, 7.692], [10.303, 8.498, 7.992], [2.657, 5.803, 8.252], [1.56, 6.023, 9.415], [7.112, 9.356, 7.31], [8.732, 4.411, 6.105], [4.313, 8.902, 7.489], [8.168, 8.371, 5.077], [0.963, 1.663, 9.192], [0.005, 0.827, 10.136], [10.458, 8.082, 9.542], [4.19, 2.051, 7.628], [7.878, 3.098, 5.612], [5.888, 1.245, 19.479], [8.671, 1.727, 17.66], [1.229, 8.371, 19.659], [1.812, 9.735, 13.322], [0.732, 4.251, 23.922], [4.198, 2.936, 19.479], [4.234, 4.251, 23.922], [0.733, 9.5, 23.923], [9.485, 1.842, 21.913], [9.572, 6.83, 18.522], [4.226, 5.665, 20.246], [7.734, 9.499, 23.922], [0.197, 8.321, 17.915], [2.17, 2.351, 19.26], [5.798, 4.394, 19.734], [4.235, 9.5, 23.922], [2.477, 6.642, 19.75], [5.984, 9.817, 22.103], [5.982, 1.844, 21.913], [9.485, 9.817, 22.102], [5.923, 10.093, 18.298], [1.987, 3.176, 17.497], [9.046, 0.097, 16.452], [2.483, 8.349, 23.493], [4.23, 7.06, 23.86], [8.654, 3.302, 15.232], [9.485, 3.1, 23.495], [7.266, 0.242, 15.601], [4.234, 5.685, 22.392], [7.736, 4.25, 23.923], [7.736, 7.058, 23.863], [4.235, 1.81, 23.869], [9.479, 4.959, 19.454], [2.484, 4.569, 22.104], [3.798, 8.249, 19.297], [2.499, 0.596, 18.264], [9.485, 4.564, 22.1], [5.984, 3.1, 23.496], [9.485, 8.349, 23.494], [7.707, 0.457, 20.265], [0.734, 7.058, 23.867], [4.235, 0.438, 22.397], [2.478, 7.095, 21.909], [2.351, 6.417, 17.829], [0.735, 1.809, 23.868], [0.374, 5.518, 15.934], [5.474, 0.206, 16.414], [2.043, 6.492, 15.731], [2.486, 1.847, 21.914], [3.966, 5.837, 15.906], [9.45, 1.315, 19.571], [2.484, 3.102, 23.497], [0.883, 0.694, 20.245], [5.718, 1.964, 17.526], [2.65, 9.816, 19.764], [5.985, 4.567, 22.104], [5.985, 7.093, 21.911], [7.26, 3.254, 16.958], [7.656, 5.48, 20.242], [0.003, 3.073, 19.434], [7.145, 2.914, 19.491], [7.735, 0.435, 22.395], [0.734, 5.687, 22.393], [9.743, 10.055, 18.422], [6.755, 7.358, 17.469], [7.734, 1.808, 23.865], [0.736, 0.437, 22.396], [8.702, 4.563, 17.637], [7.736, 5.684, 22.393], [9.487, 7.092, 21.911], [5.984, 8.35, 23.492], [2.485, 9.821, 22.105], [8.43, 6.55, 16.49], [2.527, 3.908, 14.668], [0.419, 3.292, 15.794], [1.537, 8.393, 16.385], [0.97, 2.203, 13.522], [3.889, 1.312, 15.7], [9.327, 8.581, 16.36], [5.144, 5.306, 13.697], [0.251, 0.857, 15.786], [1.569, 4.393, 12.194], [5.822, 4.662, 17.825], [0.275, 0.565, 12.219], [2.3, 10.352, 15.563], [4.11, 3.451, 16.548], [4.68, 7.424, 17.349], [7.354, 8.288, 19.763], [5.982, 3.57, 15.427], [4.24, 0.395, 20.361], [0.791, 5.583, 20.253]]}, "structure_after_r2SCAN": {"cell_angstrom": [10.5, 10.5, 29.0], "elements": "Si O Si O O O O O O Si O O O O Si Si O Si O Si O O O O Si O Si Si O O Si O O Si Si Si O O O Si O Si O O O Si Si Si Si O O O O O O O O O O O Si Si O O Si O O Si O O O O Hf O O O O O O O O O O O Hf Hf Hf O Hf O O O O O Hf Hf O O Hf O Hf O O O Hf O O O O Hf Hf O O Hf O O O O Hf Hf O O Hf Hf O O Hf O O Hf O O O Hf Hf O O O Hf O Hf O Hf O Gd O Gd O O O O Ba O O O Gd Gd Gd Gd Ba O O O", "tags": "1110101011001010111000011000011000001001101011011110011011100010000111001111212221121112122211122121222212112221222121112112111221111221122122221111111111111111111", "positions_angstrom": [[4.752, 9.708, 11.148], [10.292, 6.202, 11.33], [2.47, 8.427, 12.676], [9.895, 1.526, 6.005], [7.386, 2.077, 10.669], [2.95, 8.216, 5.283], [4.036, 8.76, 12.268], [3.954, 6.67, 8.708], [9.542, 3.635, 11.045], [10.406, 4.71, 11.926], [7.539, 0.433, 5.237], [5.524, 9.154, 5.208], [2.386, 7.198, 13.694], [8.316, 4.594, 7.649], [7.48, 0.511, 11.185], [4.426, 3.384, 8.531], [3.441, 2.699, 12.427], [7.013, 5.196, 8.529], [2.014, 2.343, 10.265], [0.412, 2.685, 6.548], [1.203, 8.597, 7.194], [1.874, 0.763, 8.173], [1.94, 2.366, 6.132], [6.444, 6.786, 8.395], [8.145, 4.409, 13.868], [10.326, 4.081, 5.983], [7.068, 9.426, 5.678], [8.041, 10.284, 8.278], [0.317, 2.795, 8.177], [5.152, 8.736, 9.896], [2.113, 3.328, 13.167], [9.375, 7.399, 7.229], [2.1, 6.208, 6.778], [9.219, 7.242, 5.611], [4.06, 9.236, 5.938], [2.875, 1.327, 6.983], [9.724, 4.616, 13.395], [3.12, 4.274, 8.203], [8.546, 5.795, 5.286], [7.898, 3.563, 11.014], [6.061, 10.433, 11.742], [1.636, 7.568, 6.005], [7.496, 5.815, 14.276], [5.764, 4.244, 8.178], [7.381, 4.792, 10.073], [3.465, 2.063, 10.912], [8.265, 1.59, 6.114], [5.069, 7.816, 8.552], [0.795, 7.057, 10.396], [4.553, 2.94, 10.088], [7.691, 10.137, 9.817], [0.289, 7.352, 5.078], [3.415, 0.221, 5.939], [4.045, 9.319, 15.835], [1.777, 7.992, 11.26], [9.588, 9.929, 7.942], [7.352, 3.887, 12.528], [3.733, 0.462, 10.833], [8.588, 0.331, 12.311], [7.849, 1.303, 7.692], [10.303, 8.498, 7.992], [2.657, 5.803, 8.252], [1.548, 6.03, 9.402], [7.112, 9.356, 7.31], [8.732, 4.411, 6.105], [4.313, 8.902, 7.489], [8.168, 8.371, 5.077], [0.959, 1.666, 9.19], [0.001, 0.822, 10.125], [10.403, 8.068, 9.528], [4.19, 2.051, 7.628], [7.878, 3.098, 5.612], [5.603, 1.382, 19.231], [8.428, 1.883, 17.437], [0.974, 8.471, 19.35], [1.737, 9.756, 13.26], [0.428, 4.425, 23.633], [3.882, 3.11, 19.14], [3.929, 4.426, 23.633], [0.429, 9.675, 23.634], [9.181, 2.016, 21.624], [9.325, 6.988, 18.284], [3.961, 5.804, 20.003], [7.429, 9.674, 23.633], [-0.11, 8.5, 17.662], [1.883, 2.437, 19.02], [5.536, 4.548, 19.509], [3.93, 9.674, 23.633], [2.222, 6.757, 19.478], [5.68, 9.991, 21.814], [5.678, 2.018, 21.624], [9.18, 9.991, 21.813], [5.631, 10.245, 18.063], [1.673, 3.215, 17.272], [8.746, 0.24, 16.223], [2.179, 8.524, 23.204], [3.926, 7.234, 23.571], [8.396, 3.372, 15.093], [9.18, 3.274, 23.206], [6.998, 0.406, 15.351], [3.93, 5.859, 22.103], [7.432, 4.425, 23.634], [7.432, 7.232, 23.574], [3.931, 1.984, 23.58], [9.22, 5.124, 19.221], [2.179, 4.743, 21.815], [3.516, 8.376, 19.066], [2.18, 0.646, 17.972], [9.18, 4.738, 21.811], [5.68, 3.274, 23.207], [9.18, 8.523, 23.204], [7.414, 0.62, 19.999], [0.43, 7.232, 23.577], [3.931, 0.612, 22.108], [2.174, 7.27, 21.62], [2.239, 6.319, 17.612], [0.43, 1.984, 23.579], [0.138, 5.668, 15.739], [5.224, 0.396, 16.169], [1.858, 6.563, 15.577], [2.181, 2.022, 21.625], [3.835, 6.016, 15.68], [9.158, 1.474, 19.32], [2.18, 3.276, 23.208], [0.594, 0.829, 19.967], [5.499, 2.114, 17.309], [2.366, 9.92, 19.509], [5.681, 4.742, 21.815], [5.68, 7.267, 21.622], [7.02, 3.411, 16.782], [7.373, 5.643, 19.976], [-0.275, 3.222, 19.216], [6.857, 3.064, 19.253], [7.431, 0.609, 22.106], [0.429, 5.861, 22.104], [9.404, 10.183, 18.197], [6.594, 7.555, 17.204], [7.43, 1.982, 23.576], [0.431, 0.611, 22.107], [8.48, 4.705, 17.423], [7.432, 5.858, 22.104], [9.183, 7.267, 21.622], [5.68, 8.524, 23.203], [2.181, 9.995, 21.816], [8.242, 6.679, 16.19], [2.381, 4.117, 14.552], [0.168, 3.408, 15.585], [1.372, 8.437, 16.273], [0.986, 2.224, 13.493], [3.665, 1.509, 15.512], [9.124, 8.75, 16.061], [4.969, 5.469, 13.506], [-0.07, 0.942, 15.536], [1.477, 4.381, 12.075], [5.617, 4.863, 17.624], [0.179, 0.578, 12.239], [2.062, 10.532, 15.496], [3.873, 3.678, 16.442], [4.496, 7.595, 17.123], [7.156, 8.446, 19.504], [5.777, 3.753, 15.251], [3.898, 0.602, 20.07], [0.514, 5.749, 19.992]]}, "run_times": ["melt and quench of 2 cells with the learned potential PET-MAD, 64 runs (163 atoms): 2,073 to 5,103 s each on 4 vCPUs (AMD EPYC, Intel Xeon).", "r²SCAN relaxation in VASP, 128 runs (163 atoms): 1,079 to 4,768 s each on 16 vCPUs (AMD EPYC, Intel Xeon).", "HSE06 single point in VASP, 4 runs (163 atoms): 1,829 to 2,457 s each on 16 vCPUs (AMD EPYC, Intel Xeon)."]}